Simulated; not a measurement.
{"formula": "TaCo3B2", "space_group": "Imma", "property": "relaxed structure and formation energy", "method": {"name": "r²SCAN", "program": "dft", "known_error": "On magnetic metals in our tests, it missed measured formation enthalpies by 0.08 eV per atom and volumes by 2% on average. Its competing phases and elements may have used one too. Put on one zero, their energies agreed within 0.13 meV per atom in nine of ten, but about one magnetic run in fifty ended in another state."}, "notes": ["A learned potential took the relaxation's first steps, and DFT finished it. No distortion of lower symmetry was looked for, except any that an order of spins or orbitals brings, so the crystal may be unstable against one.", "The values with spin–orbit coupling rest on a further run, with no atom moved and the spins started along c. All the others leave it out.", "The hull is built from a list of measured and predicted phases of these elements, in the same method. Most of those were relaxed by a learned potential and then loosely by DFT, which in a few left the potential's cell as it was.", "In our tests the cohesive energies of 22 transition metals missed by 0.4 eV per atom on average, and a compound carries its elements' errors in proportion.", "The states at the Fermi level are averaged over about 0.1 eV.", "A label such as Co1 counts that element's sites, in the structure's order.", "The formation energy is relative to bcc Ta, ferromagnetic fcc Co (lower in r²SCAN than its usual form) and α-rhombohedral B.", "r²SCAN puts the magnetic metals Cr, Fe and Co too low in energy beside many of their compounds, so one that has been made can seem unstable, most of all where that element is among its competing phases. In our tests, the formation energies of CoSb, Co₂P, Zr₂Co, HfCo₂, FeGe, FeSi and Cr₃Si lay about 0.1 to 0.2 eV per atom above measured ones, but those of Pt's alloys with Cr or Fe (CrPt₃, FePt, FePt₃ and Fe₃Pt) lay about as far below.", "r²SCAN can give a metal moments that are too large, or that the real one lacks, and can choose the wrong order."], "values": {"formation_energy_eV_per_atom": -0.381, "energy_above_hull_meV_per_atom": 39, "cohesive_energy_eV_per_atom": 6.13, "band_gap_eV": 0.0, "states_at_fermi_level_per_eV_per_atom": 0.48, "unenhanced_sommerfeld_coefficient_mJ_per_K2_per_mol_of_atoms": 1.14, "density_g_per_cm3": 10.91, "volume_Å3_per_atom": 9.63, "magnetic_order": "antiferromagnetic", "kind_of_order_is_decided_in_this_method": true, "net_moment_μB_per_formula_unit": 0.0, "formation_energy_with_spin_orbit_eV_per_atom": -0.381, "band_gap_with_spin_orbit_eV": 0.0, "states_at_fermi_level_with_spin_orbit_per_eV_per_atom": 0.48, "dimensions_of_bonding": 3, "is_polar": false, "nearest_neighbours_Å": {"B–B": 2.0, "Co–B": 2.0, "Ta–B": 2.5}, "neighbours": {"Ta": "4 B (2 at 2.50 and 2 at 2.57 Å), 12 Co at 2.70 to 2.91 Å and 2 Ta at 2.98 Å [2 more B at 3.16 Å]", "Co1": "4 B at 2.16 Å, 4 Co at 2.37 Å and 4 Ta (2 at 2.75 and 2 at 2.86 Å)", "Co2": "4 B (2 at 2.00 and 2 at 2.03 Å), 5 Co (2 at 2.37, 2 at 2.42 and 1 at 2.49 Å) and 4 Ta (2 at 2.70 and 2 at 2.91 Å)", "B": "1 B at 2.00 Å, 6 Co (2 at 2.00, 2 at 2.03 and 2 at 2.16 Å) and 2 Ta at 2.50 and 2.57 Å"}, "lowest_mixture_of_other_formulas": [{"formula": "TaCoB2", "space_group": "Pnma", "share_of_atoms": 0.667, "formation_energy_eV_per_atom": -0.63, "structure_is_from": "our own calculations"}, {"formula": "Co", "share_of_atoms": 0.333}], "energy_above_that_mixture_meV_per_atom": 39}, "structure": {"cell": {"a": 5.959, "b": 8.168, "c": 4.747}, "sites": [["Ta", "4e", 0, 0.25, 0.7365], ["Co", "4c", 0.25, 0.25, 0.25], ["Co", "8f", 0.2087, 0, 0], ["B", "8h", 0, 0.0632, 0.3193]], "relaxed_in": "r²SCAN", "before_relaxation": {"source": "a calculated one, made by putting other elements into a structure from the Materials Project or the Crystallography Open Database and relaxing it with the learned potential PET-OMat", "space_group": "Imma", "cell": {"a": 5.96, "b": 8.237, "c": 4.786}, "sites": [["Ta", "4e", 0, 0.25, 0.7426], ["Co", "4c", 0.25, 0.25, 0.25], ["Co", "8f", 0.2118, 0, 0], ["B", "8h", 0, 0.0692, 0.3138]]}}, "notes_on_the_results": {"notes": ["Another structure of this formula, one from Alexandria in space group P6/mmm, lies 54 meV per atom above the crystal."]}, "run_times": {"relaxation_and_ground_state": ["The learned potential PET-OMat, first guess at the structure, which DFT may not use (12 atoms): 13 s on 4 vCPUs (AMD EPYC).", "r²SCAN single point, 4 runs (12 atoms): from 8 s (75 k-points, spin-polarised) to 28 s (360 k-points, spin-polarised, light settings) on 4 vCPUs (AMD EPYC), summing to 61 s.", "r²SCAN single point, 7 runs (spin-polarised): from 7 s (12 atoms, 384 k-points, light settings) to 51 s (24 atoms, 378 k-points) on 16 vCPUs (AMD EPYC), summing to 3.0 min.", "r²SCAN relaxation, 2 runs (spin-polarised): 22 s (12 atoms, 384 k-points, 6 steps) and 67 s (24 atoms, 378 k-points, 5 steps) on 16 vCPUs (AMD EPYC).", "r²SCAN single point, 3 runs (spin-polarised, light settings): from 38 s (24 atoms, 144 k-points) to 73 s (12 atoms, 288 k-points) on 16 vCPUs (AMD EPYC), summing to 2.9 min.", "r²SCAN single point with band energies (24 atoms, 378 k-points, bands at 180 k-points, spin-polarised): 68 s on 16 vCPUs (AMD EPYC).", "r²SCAN single point with density of states (24 atoms, 90 k-points, 720-point k-mesh for the density of states, spin-polarised): 47 s on 16 vCPUs (AMD EPYC).", "r²SCAN+SOC single point with density of states (24 atoms, 90 k-points, 720-point k-mesh for the density of states): 12 min on 16 vCPUs (AMD EPYC).", "Together these used 5.7 vCPU-hours."]}}